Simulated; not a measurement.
{"material": "amorphous SiO₂/largely crystalline HfO₂ with an oxide layer of 50% Ac and 50% P", "family": "dipole layers between amorphous silica and largely crystalline hafnia", "design": {"dopant": "P", "codopant": "Ac", "share": 50}, "added_cations_1e14_per_cm2": {"Ac": 3.63, "P": 3.63}, "method": "Learned potentials made this structure. NEP89 quenched the two films, and PET-MAD relaxed them, and then, with every mass set to 25 u, melted the middle of the stack at 5000 K, held it at 3200 K for 4.5 ps, cooled it to 1400 K in 9 ps and then to 100 K, and relaxed it. r²SCAN at 500 eV (PAW, Γ point, dipole correction) then relaxed it for up to 12 steps, towards 0.12 eV/Å. Atoms tagged 0 stayed where the potentials put them, and those tagged 2 moved as one body. The undoped stacks' and crystalline oxides' values were calculated beforehand in the DFT code, with the same PAW files. A threshold shift is the vacuum step of a blank, which is the same stack with a layer of HfO₂, less this stack's. In trials with P alone, no chain of bonds joined the silica to the hafnia in 3 of 16 cells. The shift of such a cell is that of two separate faces with the oxide between them, and not of a bonded gate stack.", "check_against_measurements": "This method missed its check: for six elements, differences between mean shifts were 0.32 V off, where 0.25 was allowed and predicting no change gives 0.44. That supports a large change's direction, and not its size. The other quantities are unchecked. No measured shift was compared for Ac. No measured shift was compared for P.", "limits": "There is no silicon channel, gate metal or fixed charge, and the layer was put at the interface by hand. The potentials have no explicit long-range electrostatics. PET-MAD's energies favour large dipoles more than r²SCAN's do, so it probably exaggerates differences between layers. The slab's free faces can set its gap. The melt's height is fixed by an assumed volume for each oxide, which the added thickness mostly repeats.", "note": "This is one small glass. Its step scatters from glass to glass by 0.6 to 1.2 V, depending on the layer, so only the mean of many is a prediction. A state's shares are as the DFT code divides it among the atoms, and another division would give other shares.", "zero_of_the_shifts": "The blank only adds HfO₂ to HfO₂, which should shift nothing, yet its vacuum step lies 0.26 ± 0.05 V from that of the stack with no layer, for an unknown cause. So the zero of these shifts is unsure by about that much, and those from the blank were mostly more negative than the measured ones.", "threshold_shift_of_all_cells_V": {"mean": -0.328, "standard_error": 0.091, "cells": 127, "mean_from_the_stack_with_no_layer": -0.067}, "r2SCAN": {"vacuum_step_hafnia_less_silica_eV": 0.057, "slab_gap_eV": 4.095, "highest_filled_state_shares": {"O": 0.95, "Si": 0.0, "Hf": 0.04, "P": 0.0, "Ac": 0.0}, "lowest_empty_state_shares": {"O": 0.66, "Si": 0.34, "Hf": 0.0, "P": 0.0, "Ac": 0.0}, "threshold_shift_V": -1.665, "largest_force_left_eV_per_angstrom": 0.19, "dopants": {"Ac": {"effective_coordination_number": 6.57, "oxygen_bond_angstrom": 2.578, "share_of_its_oxygens_on_Si": 0.24, "share_of_its_oxygens_on_Hf": 0.48}, "P": {"effective_coordination_number": 3.89, "oxygen_bond_angstrom": 1.535, "share_of_its_oxygens_on_Si": 0.38, "share_of_its_oxygens_on_Hf": 0.19}}, "Si_O_Si_bridges": 42, "oxygens_on_one_Si": 12, "O_O_bonds": 0}, "structure_from_the_learned_potentials": {"cell_angstrom": [10.5, 10.5, 30.0], "elements": "O O O Si O Si O Si O O O Si Si O Si O Si O O Si O O O Si Si O O O Si Si O Si O Si O Si O Si O Si O O Si O Si O O O O Si O O O O O O O O O O Si O Si O Si O O O O O Si O Hf Hf O Hf O O O O O O Hf O Hf Hf O Hf O Hf O O O O O Hf Hf Hf O O Hf O Hf O O O O Hf Hf O O O Hf O O O Hf O O Hf O O O Hf O O O O O O Hf O Hf O O O Hf O O Hf O O Hf O O O P O P O O O Ac Ac P O Ac O O O O P O O O O Ac O", "tags": "111010011010001111101001000000111001010101100100101101010011110010001110222112122122121111221112111212121121212122121122212221212111212212121221111111111111111111111111", "positions_angstrom": [[3.09, 5.494, 9.973], [4.562, 3.026, 10.805], [4.27, 0.556, 9.706], [3.048, 6.274, 8.454], [6.16, 6.375, 9.994], [3.704, 4.766, 5.989], [3.866, 1.414, 7.5], [4.556, 1.396, 11.049], [2.643, 9.05, 12.862], [5.513, 8.206, 5.374], [7.142, 5.62, 12.194], [8.765, 9.824, 6.307], [5.03, 0.634, 8.316], [2.208, 0.648, 5.55], [2.237, 10.289, 11.881], [5.939, 0.653, 11.512], [5.655, 7.526, 8.971], [7.955, 9.75, 10.589], [8.335, 1.799, 9.928], [8.962, 6.721, 6.498], [4.821, 9.542, 19.346], [8.94, 5.704, 7.778], [10.147, 10.12, 5.463], [6.998, 8.762, 17.239], [7.987, 1.631, 8.294], [7.657, 6.452, 5.528], [0.04, 3.918, 8.935], [5.44, 9.821, 7.425], [5.764, 9.775, 5.818], [8.961, 4.293, 8.574], [3.327, 0.971, 12.022], [6.448, 9.606, 11.168], [0.62, 1.29, 9.311], [3.611, 1.467, 5.899], [2.461, 5.691, 5.386], [7.554, 5.958, 10.661], [8.666, 0.412, 7.497], [8.723, 2.164, 11.474], [1.766, 6.825, 7.633], [0.887, 10.178, 9.15], [6.324, 6.992, 7.572], [8.151, 4.619, 9.952], [3.31, 4.136, 10.879], [6.371, 1.542, 8.366], [6.106, 6.777, 5.966], [8.913, 0.82, 12.439], [8.414, 3.063, 7.644], [5.112, 5.533, 5.563], [1.979, 9.825, 10.344], [1.471, 6.856, 6.024], [5.807, 8.9, 9.828], [10.183, 9.159, 9.554], [4.819, 0.511, 5.222], [3.401, 4.586, 12.49], [8.879, 8.308, 6.903], [4.309, 4.06, 17.55], [3.632, 4.993, 7.61], [3.628, 3.132, 5.577], [2.354, 10.358, 15.034], [10.186, 2.824, 11.324], [9.145, 8.701, 10.675], [6.397, 8.688, 12.454], [1.202, 9.896, 5.969], [1.726, 8.403, 5.489], [7.163, 4.352, 13.252], [1.096, 9.805, 7.573], [4.09, 7.516, 8.653], [7.354, 10.024, 5.49], [7.812, 3.102, 12.436], [2.055, 3.195, 10.518], [0.604, 2.79, 9.98], [10.402, 6.494, 5.756], [4.167, 9.37, 24.344], [9.423, 9.366, 24.356], [5.313, 0.617, 24.778], [3.064, 9.326, 20.524], [1.665, 4.158, 21.148], [0.387, 2.365, 22.959], [9.211, 3.362, 16.6], [5.639, 5.869, 22.958], [5.309, 4.12, 24.773], [10.045, 9.462, 19.409], [4.163, 5.867, 24.343], [8.169, 2.366, 22.773], [5.349, 0.823, 18.377], [1.504, 0.617, 23.241], [9.469, 4.045, 20.807], [0.468, 7.638, 19.37], [6.909, 5.791, 19.137], [8.337, 5.787, 20.616], [0.39, 9.367, 22.96], [8.164, 5.869, 22.772], [2.034, 0.58, 21.046], [5.705, 7.722, 17.283], [0.39, 7.48, 17.304], [1.499, 7.616, 23.237], [5.522, 4.274, 19.173], [2.968, 2.382, 20.664], [4.197, 4.177, 20.665], [2.873, 0.622, 24.716], [2.722, 2.984, 16.908], [0.066, 7.612, 24.771], [3.136, 5.962, 20.702], [5.309, 7.618, 24.774], [5.581, 3.865, 13.523], [7.664, 0.586, 20.861], [8.127, 0.618, 24.734], [5.69, 7.635, 19.473], [4.164, 2.367, 24.345], [4.267, 7.666, 20.983], [2.912, 5.864, 22.754], [0.783, 1.919, 16.859], [1.5, 4.115, 23.238], [2.918, 9.378, 22.756], [6.696, 2.536, 18.879], [5.644, 9.37, 22.964], [8.092, 2.502, 20.433], [7.007, 7.621, 21.096], [2.87, 4.119, 24.712], [9.421, 2.363, 24.355], [0.384, 5.864, 22.955], [2.072, 2.935, 18.92], [8.124, 7.618, 24.729], [6.755, 4.118, 23.255], [0.066, 4.114, 24.773], [6.927, 4.062, 21.06], [2.917, 2.365, 22.755], [4.577, 1.51, 20.126], [2.87, 7.619, 24.706], [9.752, 2.521, 18.863], [8.467, 9.197, 20.572], [4.382, 6.143, 19.03], [9.418, 5.864, 24.354], [1.738, 7.694, 21.107], [8.123, 4.117, 24.729], [8.173, 9.375, 22.773], [0.537, 4.21, 19.46], [0.07, 0.614, 24.776], [2.18, 8.768, 18.811], [6.759, 0.619, 23.258], [1.756, 5.902, 19.226], [5.643, 2.368, 22.965], [6.754, 7.618, 23.256], [7.504, 8.658, 18.82], [1.436, 4.675, 16.805], [0.826, 0.408, 12.469], [9.972, 10.31, 12.953], [1.951, 7.932, 15.065], [2.834, 9.042, 14.468], [9.682, 5.729, 18.911], [9.805, 8.952, 12.179], [3.82, 1.331, 17.323], [6.278, 7.466, 14.388], [0.495, 9.809, 16.645], [9.79, 2.151, 17.299], [7.756, 5.065, 14.552], [9.486, 5.731, 16.44], [6.471, 10.264, 17.056], [9.104, 0.827, 17.112], [9.531, 7.42, 20.864], [8.011, 8.105, 16.146], [4.147, 4.42, 13.889], [3.396, 3.487, 14.812], [9.879, 10.055, 14.4], [8.664, 7.16, 10.603], [4.29, 8.713, 14.736], [2.982, 6.51, 16.958], [4.332, 5.8, 14.516]]}, "structure_after_r2SCAN": {"cell_angstrom": [10.5, 10.5, 30.0], "elements": "O O O Si O Si O Si O O O Si Si O Si O Si O O Si O O O Si Si O O O Si Si O Si O Si O Si O Si O Si O O Si O Si O O O O Si O O O O O O O O O O Si O Si O Si O O O O O Si O Hf Hf O Hf O O O O O O Hf O Hf Hf O Hf O Hf O O O O O Hf Hf Hf O O Hf O Hf O O O O Hf Hf O O O Hf O O O Hf O O Hf O O O Hf O O O O O O Hf O Hf O O O Hf O O Hf O O Hf O O O P O P O O O Ac Ac P O Ac O O O O P O O O O Ac O", "tags": "111010011010001111101001000000111001010101100100101101010011110010001110222112122122121111221112111212121121212122121122212221212111212212121221111111111111111111111111", "positions_angstrom": [[3.063, 5.464, 9.932], [4.594, 2.98, 10.675], [4.28, 0.503, 9.692], [3.048, 6.274, 8.454], [6.132, 6.343, 9.981], [3.704, 4.766, 5.989], [3.866, 1.414, 7.5], [4.61, 1.364, 11.014], [2.766, 8.915, 12.632], [5.513, 8.206, 5.374], [7.106, 5.501, 12.152], [8.765, 9.824, 6.307], [5.03, 0.634, 8.316], [2.208, 0.648, 5.55], [2.321, 10.232, 11.801], [6.017, 0.643, 11.43], [5.653, 7.514, 8.975], [8.016, 9.714, 10.422], [8.37, 1.783, 9.893], [8.962, 6.721, 6.498], [5.152, 9.048, 18.789], [8.94, 5.704, 7.778], [10.147, 10.12, 5.463], [7.362, 8.498, 16.886], [7.987, 1.631, 8.294], [7.657, 6.452, 5.528], [0.04, 3.918, 8.935], [5.44, 9.821, 7.425], [5.764, 9.775, 5.818], [8.961, 4.293, 8.574], [3.386, 0.941, 11.991], [6.535, 9.598, 11.096], [0.552, 1.243, 9.27], [3.611, 1.467, 5.899], [2.461, 5.691, 5.386], [7.524, 5.911, 10.644], [8.666, 0.412, 7.497], [8.779, 2.104, 11.434], [1.766, 6.825, 7.633], [0.888, 10.142, 9.144], [6.324, 6.992, 7.572], [8.117, 4.584, 9.922], [3.32, 4.059, 10.758], [6.371, 1.542, 8.366], [6.106, 6.777, 5.966], [8.972, 0.733, 12.318], [8.414, 3.063, 7.644], [5.112, 5.533, 5.563], [2.049, 9.831, 10.246], [1.471, 6.856, 6.024], [5.83, 8.896, 9.783], [10.257, 9.035, 9.518], [4.819, 0.511, 5.222], [3.366, 4.478, 12.351], [8.879, 8.308, 6.903], [4.449, 3.703, 17.127], [3.632, 4.993, 7.61], [3.628, 3.132, 5.577], [2.439, 10.146, 14.81], [10.232, 2.794, 11.296], [9.166, 8.628, 10.615], [6.56, 8.656, 12.347], [1.202, 9.896, 5.969], [1.726, 8.403, 5.489], [7.101, 4.188, 13.174], [1.096, 9.805, 7.573], [4.09, 7.516, 8.653], [7.354, 10.024, 5.49], [7.838, 3.001, 12.369], [2.103, 3.095, 10.349], [0.605, 2.745, 9.929], [10.402, 6.494, 5.756], [4.522, 8.998, 23.946], [9.779, 8.993, 23.958], [5.669, 0.245, 24.38], [3.477, 9.056, 20.108], [2.019, 3.767, 20.744], [0.743, 1.993, 22.561], [9.317, 2.987, 16.045], [5.994, 5.496, 22.56], [5.665, 3.747, 24.375], [10.342, 9.111, 19.042], [4.518, 5.494, 23.945], [8.525, 1.993, 22.375], [5.59, 0.414, 17.985], [1.86, 0.245, 22.843], [9.792, 3.661, 20.429], [0.801, 7.289, 19.119], [7.29, 5.379, 18.642], [8.664, 5.416, 20.241], [0.746, 8.994, 22.562], [8.52, 5.496, 22.374], [2.205, 0.202, 20.714], [6.156, 7.352, 16.846], [0.691, 7.067, 17.045], [1.855, 7.243, 22.839], [5.778, 3.937, 18.62], [3.228, 1.927, 20.286], [4.513, 3.694, 20.117], [3.229, 0.249, 24.318], [2.852, 2.546, 16.597], [0.422, 7.239, 24.373], [3.501, 5.585, 20.32], [5.664, 7.245, 24.376], [5.535, 3.61, 13.291], [7.949, 0.244, 20.507], [8.483, 0.245, 24.336], [6.036, 7.246, 19.052], [4.519, 1.994, 23.947], [4.619, 7.311, 20.56], [3.268, 5.491, 22.356], [0.892, 1.566, 16.445], [1.856, 3.743, 22.84], [3.274, 9.005, 22.358], [6.794, 2.106, 18.566], [6.0, 8.998, 22.566], [8.371, 2.171, 20.052], [7.334, 7.23, 20.682], [3.225, 3.746, 24.314], [9.777, 1.99, 23.957], [0.74, 5.492, 22.557], [2.272, 2.384, 18.582], [8.48, 7.245, 24.331], [7.11, 3.745, 22.857], [0.422, 3.742, 24.375], [7.252, 3.734, 20.667], [3.272, 1.992, 22.357], [4.635, 0.653, 19.838], [3.226, 7.247, 24.308], [9.889, 2.358, 18.384], [8.783, 8.854, 20.218], [4.705, 5.79, 18.604], [9.774, 5.491, 23.956], [2.112, 7.322, 20.753], [8.479, 3.744, 24.331], [8.529, 9.002, 22.375], [0.88, 3.856, 19.018], [0.426, 0.242, 24.378], [2.48, 8.46, 18.484], [7.114, 0.246, 22.86], [2.093, 5.565, 18.915], [5.999, 1.995, 22.567], [7.109, 7.246, 22.858], [7.814, 8.386, 18.463], [1.497, 4.198, 16.82], [0.885, 0.318, 12.348], [10.032, 10.239, 12.854], [1.965, 7.705, 14.74], [2.895, 8.822, 14.255], [10.02, 5.443, 18.671], [9.825, 8.873, 12.106], [4.063, 0.982, 16.982], [6.392, 7.303, 14.251], [0.569, 9.445, 16.447], [9.903, 1.854, 16.858], [7.606, 4.878, 14.508], [9.507, 5.432, 16.304], [6.69, 9.929, 16.617], [9.195, 0.531, 16.871], [9.84, 7.103, 20.567], [8.461, 7.91, 15.852], [4.141, 4.213, 13.71], [3.347, 3.251, 14.549], [9.934, 10.034, 14.294], [8.652, 7.091, 10.567], [4.327, 8.44, 14.568], [3.059, 6.202, 16.653], [4.394, 5.555, 14.36]]}, "run_times": ["melt and quench of 2 cells with the learned potential PET-MAD, 64 runs (168 atoms): 2,144 to 7,727 s each on 4 vCPUs (AMD EPYC, Intel Xeon).", "r²SCAN relaxation, 127 runs (168 atoms): 392 to 2,006 s each on 16 vCPUs (AMD EPYC, Intel Xeon).", "HSE06 single point, 4 runs (168 atoms): 931 to 1,715 s each on 16 vCPUs (AMD EPYC, Intel Xeon)."]}